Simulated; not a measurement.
{"formula": "CoPt5Bi", "space_group": "P4/mmm", "property": "plasma frequency and Fermi velocity", "method": {"name": "r²SCAN", "program": "The DFT code and BoltzTraP2 26.3.1", "known_error": "In our tests on 28 metals, its plasma frequencies missed the measured ones by 13% in the median and were mostly too high, most of all in the magnets Fe and FeSn, at 1.7 and 2.6 times the measured."}, "notes": ["BoltzTraP2 interpolated the bands from 588 irreducible k-points. The sums over the Fermi surface are at 300 K, without spin–orbit coupling. The plasma frequency is Drude's, unscreened. All electrons are taken to have one mean free path λ, which isn't calculated. Correlations that make electrons heavier are left out.", "These are the figures of the magnetic order that is given, and can change much with that order.", "The remaining notes are on the crystal's structure and ground state.", "r²SCAN puts the magnetic metals Cr, Fe and Co too low in energy beside many of their compounds, so one that has been made can seem unstable, most of all where that element is among its competing phases.", "r²SCAN can give a metal moments that are too large, or that the real one lacks, and can choose the wrong order."], "values": {"plasma_frequency_eV": 3.67, "rms_fermi_velocity_1e5_m_per_s": 3.81, "resistivity_times_mean_free_path_1e-16_ohm_m2": 15.7, "lowest_plasma_frequency_eV": 2.92, "highest_plasma_frequency_eV": 3.99, "resistivity_times_mean_free_path_along_best_axis_1e-16_ohm_m2": 13.2, "resistivity_times_mean_free_path_along_worst_axis_1e-16_ohm_m2": 25.1}, "structure": {"cell": {"a": 3.896, "c": 7.97}, "sites": [["Co", "1a", 0, 0, 0], ["Pt", "1c", 0.5, 0.5, 0], ["Pt", "4i", 0, 0.5, 0.2398], ["Bi", "1d", 0.5, 0.5, 0.5]], "relaxed_in": "r²SCAN", "starting_structure": "a calculated one from the Alexandria database"}, "ground_state": {"method": "r²SCAN", "program": "dft", "energy_above_hull_meV_per_atom": 67, "magnetic_order": "antiferromagnetic"}, "notes_on_the_results": {"notes": ["The plasma frequency is 3.99 eV in the ab plane and 2.92 along c, with a root mean square of 3.67. On their own k-mesh, these sums have 0.61 states per eV and atom at the Fermi level.", "The resistivity times λ is 13.2 × 10⁻¹⁶ Ω m² in the ab plane and 25.1 along c, with a harmonic mean of 15.7."]}, "run_times": {"this_property": ["r²SCAN single point with band energies, 8 runs (14 atoms, 400 k-points, spin-polarised): from 35 s (bands at 44 k-points) to 3.2 min (bands at 320 k-points) on 16 vCPUs (Intel Xeon), summing to 14 min.", "BoltzTraP2, band interpolation and Boltzmann transport, 4 runs (14 atoms, 20 bands): from 6 s (44 irreducible k-points) to 13 s (588 irreducible k-points) on 4 vCPUs (AMD EPYC), summing to 35 s.", "Together these used 3.7 vCPU-hours."]}}